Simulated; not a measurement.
{"formula": "MnRu3Al4", "space_group": "I4/mmm", "property": "magnetic ground state among collinear orders", "method": {"name": "r²SCAN", "program": "dft", "known_error": "On metals of V to Ni other than oxides and halides in our tests, it told rightly whether a magnet has a net moment or is an antiferromagnet in 82 of 96, made strong magnets' net moments 14% too large on average, and gave moments to 13 of 22 that have no magnetic order. Its competing phases and elements may have used any of our builds. Put on one zero, their energies agreed within 0.13 meV per atom in nine of ten, but about one magnetic run in fifty ended in another state."}, "notes": ["The moments are spins alone, and a site's is that within a sphere whose radius is about 0.4 of its atom's shortest bond.", "A label such as Ru2 counts that element's sites, in the structure's order.", "Plain r²SCAN's moments in the antiferromagnetic metals that we tested were about right where the measured ones are large, but 1 to 2 μB too high where those are about 2 μB or less. Plain r²SCAN also gives moments, small or large, to many metals that have no magnetic order."], "caution": "Some of these results are doubtful; see the notes after them.", "values": {"magnetic_order": "antiferromagnetic", "kind_of_order_is_decided_in_this_method": true, "net_moment_μB_per_formula_unit": 0.0, "site_moments_μB": {"Mn": [3.48, -3.48], "Ru2": [0.06, -0.06]}, "list_of_orders": [{"order": "the ground state's order (spins opposed in half of the Mn–Mn pairs at 4.25 Å and half at 6.67 Å)", "energy_meV_per_magnetic_atom": -90}, {"order": "spins opposed in none of the Mn–Mn pairs at 4.25 Å and all at 6.67 Å", "energy_meV_per_magnetic_atom": -7.1}, {"order": "parallel spins", "energy_meV_per_magnetic_atom": 0}, {"order": "spins opposed in all of the Mn–Mn pairs at 4.25 Å and half at 6.67 Å", "energy_meV_per_magnetic_atom": 137}]}, "structure": {"cell": {"a": 4.246, "c": 11.934}, "sites": [["Mn", "2a", 0, 0, 0], ["Ru", "2b", 0, 0, 0.5], ["Ru", "4e", 0, 0, 0.2455], ["Al", "8g", 0, 0.5, 0.1319]], "relaxed_in": "r²SCAN", "starting_structure": "a calculated one from the Alexandria database"}, "ground_state": {"method": "r²SCAN", "program": "dft", "energy_above_hull_meV_per_atom": 0}, "notes_on_the_results": {"notes": ["By their coarse meshes of k-points, the list's energies can be several meV off.", "Spins are opposed in half of the Mn–Mn pairs at 4.25 Å and in all at 6.00 Å. The spins form alternating (101) layers, 4.0 Å apart.", "This is the lowest state found from four collinear starts. The list's distances and energies, per Mn, are from rougher runs with fewer k-points, on the structure relaxed from parallel spins. With the two compared states relaxed and with the full k-points, this state lies 98 meV per Mn below parallel spins."]}}